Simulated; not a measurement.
{"step": "CH3CH2CHC* → CH3CHCHC* + H*", "face": "CoSi(100)", "about": "Part of a network of reactions for the thermal atomic layer deposition of CoSi on itself. The slab was cut from the crystal at rev-vdW-DF2's lattice (a = 4.419 Å), and is 7.5 Å thick, with its lowest 50% of atoms held and Co and Si outermost. In rev-vdW-DF2 it had the lowest surface energy, by only 1 to 3%, of 29 endings of 6 low-index faces that aren't polar, each in its smallest cell, at chemical potentials midway between those of the film's equilibria with its two neighbouring solids. In rev-vdW-DF2's tests of this slab with Cl, CO and an adatom, a finer k-mesh than the energies' moved an energy of adsorption by up to 0.008 eV (0.5%), a wider cell (where the site was the same) by 0.005 eV (0.3%), and more held layers by 0.01 eV (0.7%), where the percentages are of those energies' mean size. The clean slab has no moment in rev-vdW-DF2, but r²SCAN+rVV10 has a magnetic state that is 20 meV an atom lower, which isn't used.", "method": "Plane-wave PAW DFT in our DFT code. rev-vdW-DF2 made the structures and vibrations, from starts that learned potentials proposed, and r²SCAN+rVV10, optB88-vdW and RPBE are single points on those structures. optB88-vdW is close kin to rev-vdW-DF2, so their agreement shows little, and RPBE has no dispersion, so it binds large fragments too weakly. A star marks what is adsorbed. Each fragment is alone in its cell on a clean face, where a film that grows is crowded and rough. Energies are electronic, with no zero-point energy unless they say so. The slab is Co48Si48, with its lowest 48 atoms held, in a cell of 1.17 nm² by 25 Å, with a dipole correction. Its k-mesh is 2×2 shifted for structures and 3×3 for energies, which are extrapolated from a Gaussian smearing of 0.2 eV. Each energy had a search for lower electronic states. rev-vdW-DF2's also tested for a magnet, and the other methods have spin only where it found one. Wavenumbers are with the slab held still, so by the reduced mass the stretch of a bond to one of its atoms is too low, by up to about half where that atom is much the lighter. Reactants and products are each at their lowest found, and apart, from runs that aren't among those timed here. Atoms count as bonded within 1.22 times the sum of their covalent radii plus 0.1 Å, and hollows of different stacking aren't told apart.", "search": "The learned potential PET-MAD began 18 scans and 40 guesses with the bonds half made, and refined the lowest, which it also tried at 24 other places. Another learned potential climbed from 32 copies of the lowest tops. DFT tried 2 of the lowest paths, and a lower one may exist. Moves between sites and conformers are taken to be faster than the step. One calculator jumped between all these structures, which is the likely cause of any warning on its trajectory's energy.", "known_errors": ["Against 15 barriers of small molecules on Ru, Rh, Ir and NiAl, derived from measurements (three are those of functionals that match molecular beams, one of them RPBE), the mean absolute error was 0.41 eV (46% of the mean size) in rev-vdW-DF2, 0.50 (55%) in r²SCAN+rVV10, 0.35 (39%) in optB88-vdW and 0.16 (18%) in RPBE. On average rev-vdW-DF2 put the 7 from the gas 0.56 eV (77%) too low, the 5 splittings on the surface 0.29 eV (31%) too low and the 3 recombinations 0.28 eV (22%) too high. In rev-vdW-DF2, 29 differences between them of over 0.2 eV (0.87 on average) were 58% off, and 86% had the right sign. So rev-vdW-DF2 missed our pass mark (0.2 eV and 25%, with differences under 50% off and 85% right in sign). RPBE met it. Trends between faces are barely tested. No measured case had a halogen, a precursor or a large ligand, or was on Mo or a silicide.", "A random 162 steps were searched again on PET-MAD alone, about three times as hard and from another seed. In rev-vdW-DF2 its top was over 0.1 eV lower (about 14% of a typical barrier) in 24, and that much higher in 11. Only 10 of the lower ones were converged saddles that lead to the products, and those were at most 0.5 eV lower.", "As a test of the program alone, VASP made r²SCAN+rVV10 single points on the same structures for 1099 steps of smaller fragments without spin. Its barriers differed from our DFT code's by a mean 0.004 eV (0.6% of their mean size), and by at most 0.03."], "outcome": "The top is a saddle that was converged on DFT's forces, with a negative curvature along its mode. DFT relaxations from its two sides gave the structures before and after it. Those could stop at 0.05 eV/Å, so either may be a shelf and no true minimum.", "top_above_the_reactants_eV": {"rev-vdW-DF2": 0.52, "r²SCAN+rVV10": 0.48, "optB88-vdW": 0.62, "RPBE": 0.75, "range": "0.27 eV, 46% of their mean size (0.14 eV without RPBE)"}, "reaction_energy_eV": {"rev-vdW-DF2": 0.1, "r²SCAN+rVV10": 0.06, "optB88-vdW": 0.14, "RPBE": 0.32, "range": "0.26 eV, 168% of their mean size (0.08 eV without RPBE)", "signs": "agree"}, "rates": {"about": "By transition-state theory, at kT/h over the highest in free energy of the top and the two sides, with no tunnelling, diffusion or count of equivalent paths. Where two fragments meet, a constant is per site, and is to be multiplied by both coverages. The adsorbate's atoms vibrate harmonically on a rigid slab, with imaginary modes and those under 50 cm⁻¹ raised to that, which understates the entropy of what is loosely bound.", "°C": [200, 300, 400], "forward": {"rev-vdW-DF2_zero_point_change_to_the_top_eV": -0.14, "rev-vdW-DF2_prefactor_over_the_top_at_300_°C_per_s": "1.9e+12", "log10_rate_constant_per_s": {"rev-vdW-DF2": [8.1, 8.9, 9.4], "r²SCAN+rVV10": [8.6, 9.3, 9.8], "optB88-vdW": [7.1, 8.1, 8.7], "RPBE": [5.7, 6.9, 7.7], "range": [2.9, 2.4, 2.1], "range_without_RPBE": [1.5, 1.2, 1.1]}}, "backward": {"rev-vdW-DF2_zero_point_change_to_the_top_eV": 0.0, "rev-vdW-DF2_prefactor_over_the_top_at_300_°C_per_s": "7.4e+12", "log10_rate_constant_per_s": {"rev-vdW-DF2": [8.3, 9.2, 9.7], "r²SCAN+rVV10": [8.5, 9.3, 9.8], "optB88-vdW": [7.8, 8.7, 9.4], "RPBE": [8.2, 9.1, 9.7], "range": [0.7, 0.6, 0.4], "range_without_RPBE": [0.7, 0.6, 0.4]}}}, "in_rev-vdW-DF2": {"apart": {"CH3CH2CHC*": "C to 2 Co and 1 Si; C to 1 Co", "CH3CHCHC*": "C to 2 Co and 2 Si; C to 1 Co (×2)", "H*": "H to 1 Co and 1 Si"}, "along_the_path": {"before": {"eV_against_the_top_on_the_structures_mesh": -0.11, "parting_C4–H6_Å": 1.2, "bonded": "C to 2 Co and 2 Si; C to 1 Co (×2); H to 1 Co"}, "top": {"eV_against_the_top_on_the_structures_mesh": 0.0, "parting_C4–H6_Å": 1.54, "bonded": "C to 2 Co and 2 Si; C to 1 Co (×2); H to 1 Co"}, "after": {"eV_against_the_top_on_the_structures_mesh": -0.2, "parting_C4–H6_Å": 2.28, "bonded": "C to 2 Co and 2 Si; C to 1 Co (×2); H to 1 Co and 1 Si"}}, "at_the_top": {"bonds_to_the_slab_Å": {"C1–Si(s)": [1.83, 1.95], "C1–Co(s)": [2.15, 2.19], "C2–Co(s)": [2.21], "C4–Co(s)": [2.15], "H6–Co(s)": [1.54]}, "own_bonds_Å": {"C1–C2": 1.46, "C2–C4": 1.44, "C4–C7": 1.52}, "bader_charge_e": -1.58, "bader_charges_e": {"C1": -1.48, "C2": -0.07, "C4": -0.07, "C7": 0.04}, "work_function_eV": {"clean": 4.79, "with_it": 4.25}, "d_band_centre_of_the_bonded_atoms_when_clean_eV": -1.15, "largest_move_of_a_slab_atom_Å": 0.34, "wavenumbers_cm-1": "720i 71 149 211 254 270 314 362 430 493 607 703 876 916 995 1055 1101 1125 1205 1267 1364 1390 1437 1446 1814 2939 2978 2994 3006 3023", "structure_Å": "C1 0.00 0.00 0.60; C2 -0.70 -0.87 1.54; H3 -1.59 -0.43 2.01; C4 -0.25 -2.11 2.11; H5 0.83 -2.30 2.04; H6 -0.62 -3.41 1.38; C7 -0.89 -2.53 3.42; H8 -0.69 -3.58 3.66; H9 -0.50 -1.91 4.24; H10 -1.99 -2.39 3.38; Co(s) -1.62 -0.17 -0.86; Si(s) 0.52 -1.16 -0.87; Si(s) -0.12 1.77 0.15; Co(s) 2.02 0.41 -0.01; Co(s) -1.07 -2.56 0.17"}}, "run_times": ["a search for a fragment's poses with the learned potential PET-MAD (106 atoms): 1,045 s on 16 vCPUs (AMD EPYC).", "a search for a step's saddles with the learned potential PET-MAD (106 atoms): 1,445 s on 16 vCPUs (AMD EPYC).", "rev-vdW-DF2 search for a saddle and its ends in our DFT code, with the learned potential PET-MAD choosing the steps (106 atoms): 670 s on 16 vCPUs (AMD EPYC).", "rev-vdW-DF2 relaxation of a slab in our DFT code (96 atoms): 26 s on 16 vCPUs (AMD EPYC).", "rev-vdW-DF2 single point on a slab in our DFT code, with a search for lower electronic states, 3 runs (96 to 106 atoms): 18 to 754 s each on 16 vCPUs (AMD EPYC).", "r²SCAN+rVV10 single point on a slab in our DFT code, with a search for lower electronic states, 2 runs (96 to 106 atoms): 173 to 234 s each on 16 vCPUs (AMD EPYC).", "optB88-vdW single point on a slab in our DFT code, with a search for lower electronic states, 2 runs (96 to 106 atoms): 42 to 78 s each on 16 vCPUs (AMD EPYC, Intel Xeon).", "RPBE single point on a slab in our DFT code, with a search for lower electronic states, 2 runs (96 to 106 atoms): 36 to 69 s each on 16 vCPUs (AMD EPYC).", "searches for saddles and their ends with a learned potential, and not DFT (106 atoms): 28 s on one shared H100.", "rev-vdW-DF2 force constants of an adsorbate by finite differences in our DFT code, 2 runs (106 atoms): 670 to 691 s each on 16 vCPUs (AMD EPYC)."]}